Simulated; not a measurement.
{"formula": "SrSiF", "space_group": "R-3m", "property": "band gap", "method": {"name": "HSE06, without phonons or spin–orbit coupling, but for the values that name the coupling", "program": "dft", "known_error": "In our tests on 150 semiconductors to which it gave 1 to 4 eV, HSE06 missed the measured gap by 0.3 eV on average, and was up to about 1 eV too narrow in ionic ones."}, "notes": ["HSE06's band edges were sought on its k-mesh, at points where the ground state's bands lie at or near their edges, and where its own levels pointed to a narrower gap. So a place that symmetry doesn't fix is usually taken from those bands, and is only rough.", "Coordinates of k are in the reciprocal axes of the conventional cell."], "structure": {"cell": {"a": 3.979, "c": 27.157}, "sites": [["Sr", "6c", 0, 0, 0.2303], ["Si", "6c", 0, 0, 0.3509], ["F", "6c", 0, 0, 0.136]], "relaxed_in": "r²SCAN", "starting_structure": "a calculated one from the Alexandria database"}, "values": {"band_gap_eV": 1.51, "gap_type": "indirect", "valence_top_at": "near k = (0.1, 0.07, 1.48)", "conduction_bottom_at": "zone-boundary point k = (0, 0.5, 1)", "least_direct_gap_eV": 2.0, "least_direct_gap_at": "zone-boundary point k = (0, 0, 1.5)", "band_gap_with_spin_orbit_eV": 1.51}, "ground_state": {"method": "r²SCAN", "program": "dft", "energy_above_hull_meV_per_atom": 56, "band_gap_eV": 1.14, "magnetic_order": "none"}, "notes_on_the_results": {"notes": ["Spin–orbit coupling doesn't change the gap in r²SCAN on this structure, and so is taken not to change HSE06's."]}, "run_times": {"this_property": ["HSE06 single point with band energies (6 atoms, 121 k-points, bands at 7 k-points): 13 s on 16 vCPUs (AMD EPYC).", "r²SCAN+SOC single point with band energies (6 atoms, 100 k-points, with a search for the band edges over many further k-points): 6 s on 16 vCPUs (AMD EPYC).", "Together these used 5.1 vCPU-minutes.", "Of these, the runs added for a study of the band edges with spin–orbit coupling (methods run: r²SCAN+SOC) used 96 vCPU-seconds.", "A calculation may also rest on runs that weren't added for it."]}}